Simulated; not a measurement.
{"material": "amorphous SiO₂/largely crystalline HfO₂ with an oxide layer of 75% Sr and 25% Sc", "family": "dipole layers between amorphous silica and largely crystalline hafnia", "design": {"dopant": "Sc", "codopant": "Sr", "share": 75}, "added_cations_1e14_per_cm2": {"Sc": 1.81, "Sr": 5.44}, "method": "Learned potentials made this structure. NEP89 quenched the two films, and PET-MAD relaxed them, and then, with every mass set to 25 u, melted the middle of the stack at 5000 K, held it at 3200 K for 4.5 ps, cooled it to 1400 K in 9 ps and then to 100 K, and relaxed it. r²SCAN at 500 eV (PAW, Γ point, dipole correction) then relaxed it for up to 12 steps, towards 0.12 eV/Å. Atoms tagged 0 stayed where the potentials put them, and those tagged 2 moved as one body. The undoped stacks' and crystalline oxides' values were calculated beforehand in the DFT code, with the same PAW files. A threshold shift is the vacuum step of a blank, which is the same stack with a layer of HfO₂, less this stack's.", "check_against_measurements": "This method missed its check: for six elements, differences between mean shifts were 0.32 V off, where 0.25 was allowed and predicting no change gives 0.44. That supports a large change's direction, and not its size. The other quantities are unchecked. Measured with Sc alone, in other stacks: −0.05 V for a whole film of its oxide, with fixed charge taken out (Adachi et al., ECS Transactions 11(4), 157, 2007). Measured with Sr alone, in other stacks: the most negative of five caps of unknown dose (Kirsch et al., Applied Physics Letters, 2008), whose shifts were 0.25 to 0.6 V in size (Sivasubramani et al., VLSI Symposium 2007).", "limits": "There is no silicon channel, gate metal or fixed charge, and the layer was put at the interface by hand. The potentials have no explicit long-range electrostatics. PET-MAD's energies favour large dipoles more than r²SCAN's do, so it probably exaggerates differences between layers. The slab's free faces can set its gap. The melt's height is fixed by an assumed volume for each oxide, which the added thickness mostly repeats.", "note": "This is one small glass. Its step scatters from glass to glass by 0.6 to 1.2 V, depending on the layer, so only the mean of many is a prediction. A state's shares are as the DFT code divides it among the atoms, and another division would give other shares.", "zero_of_the_shifts": "The blank only adds HfO₂ to HfO₂, which should shift nothing, yet its vacuum step lies 0.26 ± 0.05 V from that of the stack with no layer, for an unknown cause. So the zero of these shifts is unsure by about that much, and those from the blank were mostly more negative than the measured ones.", "threshold_shift_of_all_cells_V": {"mean": -0.955, "standard_error": 0.077, "cells": 127, "mean_from_the_stack_with_no_layer": -0.691}, "r2SCAN": {"vacuum_step_hafnia_less_silica_eV": -1.55, "slab_gap_eV": 4.074, "highest_filled_state_shares": {"O": 0.9, "Si": 0.01, "Hf": 0.01, "Sr": 0.05, "Sc": 0.03}, "lowest_empty_state_shares": {"O": 0.39, "Si": 0.0, "Hf": 0.61, "Sr": 0.0, "Sc": 0.0}, "threshold_shift_V": -0.043, "largest_force_left_eV_per_angstrom": 0.059, "dopants": {"Sc": {"effective_coordination_number": 4.76, "oxygen_bond_angstrom": 2.083, "share_of_its_oxygens_on_Si": 0.45, "share_of_its_oxygens_on_Hf": 0.45}, "Sr": {"effective_coordination_number": 5.06, "oxygen_bond_angstrom": 2.522, "share_of_its_oxygens_on_Si": 0.38, "share_of_its_oxygens_on_Hf": 0.67}}, "Si_O_Si_bridges": 44, "oxygens_on_one_Si": 8, "O_O_bonds": 0}, "structure_from_the_learned_potentials": {"cell_angstrom": [10.5, 10.5, 29.0], "elements": "O O O Si O O Si O O Si Si Si O O Si Si O Si O Si O Si Si Si O O Si O Si O O O Si Si O O Si O O Si O O Si O O O O O O O O O O Si O Si Si O O Si O O O O O O O O Si O O O O O O O Hf Hf Hf Hf Hf Hf O Hf O Hf O O O O Hf O Hf O O O Hf O O Hf O O O O O O Hf Hf O O O O Hf Hf O O O O O O O O O O Hf O O O O O Hf Hf Hf Hf O Hf O Hf O O O O O Hf Sr O O Sr Sr O O Sr O Sr O O Sc O Sc Sr O", "tags": "10010000100000111011110111110010001010000100001011110011000110000111010121122221211111121222112222112211111121212121211121222121221122221212122111111111111111111", "positions_angstrom": [[1.692, 9.974, 12.987], [1.394, 6.51, 7.427], [8.62, 4.161, 5.169], [0.576, 6.411, 11.007], [8.257, 10.079, 8.709], [5.277, 7.773, 5.641], [3.845, 8.242, 6.209], [9.301, 0.424, 6.608], [4.924, 8.344, 10.121], [4.896, 7.31, 8.92], [1.675, 0.043, 8.795], [8.517, 4.153, 8.297], [9.757, 8.275, 7.341], [2.667, 0.768, 7.758], [8.114, 10.353, 10.321], [7.058, 2.481, 11.068], [5.708, 2.168, 11.956], [6.628, 7.547, 6.495], [4.348, 5.951, 9.647], [2.626, 0.158, 11.88], [4.06, 2.046, 9.897], [5.892, 5.719, 15.292], [4.367, 3.67, 6.212], [5.424, 9.213, 11.344], [8.24, 1.395, 10.89], [9.941, 5.316, 11.536], [8.383, 5.131, 11.158], [0.773, 7.381, 12.274], [2.022, 5.938, 6.044], [6.277, 7.185, 8.062], [6.014, 8.376, 12.623], [3.202, 4.806, 6.078], [3.911, 0.792, 6.747], [8.727, 9.536, 7.258], [6.49, 2.735, 9.551], [3.847, 7.892, 7.813], [7.122, 7.166, 12.884], [3.892, 2.138, 5.789], [4.679, 3.568, 7.801], [0.535, 7.675, 8.147], [0.061, 2.708, 6.338], [7.751, 3.773, 11.784], [7.195, 4.681, 5.84], [7.486, 8.92, 6.427], [1.434, 8.998, 8.391], [0.747, 5.16, 5.327], [8.378, 7.787, 13.633], [3.81, 9.864, 5.966], [0.097, 7.104, 9.614], [6.533, 10.159, 10.719], [6.066, 4.115, 15.463], [3.031, 1.708, 12.251], [7.202, 4.192, 7.378], [10.064, 4.243, 5.989], [7.497, 6.438, 11.499], [3.507, 5.591, 11.015], [5.148, 2.332, 8.73], [7.341, 6.294, 5.778], [0.371, 0.977, 8.594], [4.186, 2.52, 11.444], [2.09, 0.055, 10.361], [2.702, 7.331, 5.455], [9.688, 4.899, 7.44], [8.979, 2.593, 8.414], [5.714, 4.137, 5.362], [1.9, 5.509, 10.689], [3.902, 4.09, 11.55], [8.258, 5.01, 9.582], [9.943, 1.676, 7.462], [3.682, 6.509, 12.284], [5.21, 1.019, 7.743], [4.108, 9.9, 12.004], [10.066, 0.936, 23.831], [8.276, 9.841, 18.031], [9.551, 9.934, 14.443], [1.317, 3.329, 21.815], [3.07, 4.746, 22.296], [1.317, 2.084, 23.403], [8.323, 7.328, 23.406], [6.455, 5.734, 18.287], [6.569, 4.748, 22.295], [8.368, 3.336, 19.642], [2.894, 1.204, 16.281], [8.378, 8.644, 19.692], [9.86, 7.469, 19.157], [3.151, 0.139, 17.93], [3.082, 4.148, 20.189], [8.328, 8.578, 21.823], [3.206, 9.001, 16.53], [1.319, 5.857, 22.016], [10.07, 9.993, 22.309], [1.32, 8.578, 21.822], [1.206, 3.372, 19.73], [6.515, 4.628, 20.144], [10.073, 8.625, 23.785], [3.068, 8.627, 23.779], [8.318, 2.082, 23.401], [3.066, 3.379, 23.771], [3.112, 9.421, 19.934], [4.887, 3.285, 19.696], [10.067, 3.378, 23.776], [4.818, 0.608, 22.012], [10.062, 9.857, 20.182], [6.597, 9.825, 20.184], [8.38, 1.896, 18.132], [8.18, 4.621, 18.03], [5.032, 8.487, 19.634], [1.134, 8.424, 19.592], [4.82, 5.861, 22.008], [6.873, 7.33, 19.489], [6.566, 3.378, 23.767], [6.833, 6.513, 16.407], [3.066, 9.995, 22.305], [6.582, 0.771, 18.347], [3.073, 6.184, 23.824], [6.606, 2.122, 19.862], [8.32, 0.605, 22.016], [10.044, 2.106, 19.927], [1.286, 4.196, 17.934], [1.893, 6.992, 18.512], [3.068, 0.938, 23.827], [10.481, 1.399, 16.574], [1.316, 0.606, 22.018], [4.816, 3.335, 21.812], [6.568, 9.996, 22.304], [4.48, 1.715, 18.459], [6.57, 6.185, 23.823], [1.11, 9.729, 18.048], [8.324, 3.329, 21.814], [8.321, 5.858, 22.012], [1.482, 2.863, 16.485], [3.104, 7.097, 16.908], [4.817, 2.084, 23.397], [4.821, 7.331, 23.402], [10.069, 6.183, 23.828], [10.07, 4.744, 22.3], [3.093, 3.675, 15.579], [1.32, 7.33, 23.407], [4.645, 6.934, 18.416], [6.571, 8.627, 23.776], [6.402, 6.077, 13.804], [4.819, 8.583, 21.82], [6.566, 0.938, 23.825], [10.143, 0.757, 18.453], [1.881, 5.058, 13.957], [0.197, 3.92, 15.404], [1.693, 1.654, 18.663], [8.382, 2.93, 15.909], [10.345, 5.916, 17.285], [5.106, 4.229, 17.934], [1.645, 6.871, 15.575], [3.419, 8.143, 13.777], [5.114, 9.762, 18.113], [7.648, 9.252, 15.538], [6.32, 1.358, 16.434], [10.062, 4.573, 20.183], [9.963, 8.925, 12.819], [9.106, 9.445, 11.154], [4.738, 2.821, 16.369], [1.129, 10.044, 15.45], [4.402, 6.368, 15.441]]}, "structure_after_r2SCAN": {"cell_angstrom": [10.5, 10.5, 29.0], "elements": "O O O Si O O Si O O Si Si Si O O Si Si O Si O Si O Si Si Si O O Si O Si O O O Si Si O O Si O O Si O O Si O O O O O O O O O O Si O Si Si O O Si O O O O O O O O Si O O O O O O O Hf Hf Hf Hf Hf Hf O Hf O Hf O O O O Hf O Hf O O O Hf O O Hf O O O O O O Hf Hf O O O O Hf Hf O O O O O O O O O O Hf O O O O O Hf Hf Hf Hf O Hf O Hf O O O O O Hf Sr O O Sr Sr O O Sr O Sr O O Sc O Sc Sr O", "tags": "10010000100000111011110111110010001010000100001011110011000110000111010121122221211111121222112222112211111121212121211121222121221122221212122111111111111111111", "positions_angstrom": [[1.821, 9.966, 12.964], [1.394, 6.51, 7.427], [8.62, 4.161, 5.169], [0.584, 6.405, 11.002], [8.257, 10.079, 8.709], [5.277, 7.773, 5.641], [3.845, 8.242, 6.209], [9.301, 0.424, 6.608], [4.954, 8.406, 10.066], [4.896, 7.31, 8.92], [1.675, 0.043, 8.795], [8.517, 4.153, 8.297], [9.757, 8.275, 7.341], [2.667, 0.768, 7.758], [8.211, 10.422, 10.319], [7.07, 2.532, 11.054], [5.73, 2.198, 11.949], [6.628, 7.547, 6.495], [4.377, 5.975, 9.682], [2.7, 0.193, 11.844], [4.065, 2.082, 9.906], [6.211, 5.954, 15.296], [4.367, 3.67, 6.212], [5.492, 9.271, 11.27], [8.278, 1.474, 10.891], [9.969, 5.28, 11.49], [8.402, 5.181, 11.129], [0.76, 7.362, 12.278], [2.022, 5.938, 6.044], [6.277, 7.185, 8.062], [6.054, 8.425, 12.55], [3.202, 4.806, 6.078], [3.911, 0.792, 6.747], [8.727, 9.536, 7.258], [6.496, 2.742, 9.535], [3.847, 7.892, 7.813], [7.257, 7.319, 12.818], [3.892, 2.138, 5.789], [4.679, 3.568, 7.801], [0.535, 7.675, 8.147], [0.061, 2.708, 6.338], [7.715, 3.854, 11.762], [7.195, 4.681, 5.84], [7.486, 8.92, 6.427], [1.434, 8.998, 8.391], [0.747, 5.16, 5.327], [8.464, 8.035, 13.546], [3.81, 9.864, 5.966], [0.104, 7.098, 9.611], [6.633, 10.199, 10.705], [6.409, 4.363, 15.492], [3.053, 1.746, 12.246], [7.202, 4.192, 7.378], [10.064, 4.243, 5.989], [7.626, 6.561, 11.447], [3.532, 5.631, 11.046], [5.148, 2.332, 8.73], [7.341, 6.294, 5.778], [0.371, 0.977, 8.594], [4.209, 2.566, 11.447], [2.115, 0.069, 10.35], [2.702, 7.331, 5.455], [9.688, 4.899, 7.44], [8.979, 2.593, 8.414], [5.714, 4.137, 5.362], [1.934, 5.538, 10.702], [3.94, 4.135, 11.579], [8.24, 5.034, 9.56], [9.943, 1.676, 7.462], [3.699, 6.571, 12.307], [5.21, 1.019, 7.743], [4.2, 9.99, 11.933], [10.464, 1.307, 23.819], [8.662, 10.196, 18.029], [9.882, 9.926, 14.552], [1.715, 3.701, 21.803], [3.468, 5.118, 22.285], [1.715, 2.455, 23.391], [8.721, 7.7, 23.394], [6.822, 6.078, 18.282], [6.967, 5.119, 22.284], [8.759, 3.697, 19.63], [3.262, 1.509, 16.271], [8.769, 9.012, 19.691], [10.245, 7.853, 19.14], [3.531, 0.465, 17.913], [3.47, 4.506, 20.18], [8.726, 8.949, 21.812], [3.583, 9.289, 16.539], [1.717, 6.228, 22.004], [10.468, 10.364, 22.297], [1.718, 8.95, 21.811], [1.597, 3.726, 19.714], [6.892, 5.009, 20.13], [10.471, 8.996, 23.774], [3.466, 8.998, 23.767], [8.716, 2.453, 23.389], [3.465, 3.75, 23.76], [3.505, 9.779, 19.92], [5.267, 3.641, 19.687], [10.466, 3.749, 23.765], [5.216, 0.98, 22.001], [10.455, 10.229, 20.173], [6.987, 10.195, 20.176], [8.762, 2.251, 18.128], [8.552, 4.98, 18.028], [5.428, 8.85, 19.616], [1.526, 8.788, 19.592], [5.218, 6.232, 21.996], [7.271, 7.708, 19.42], [6.964, 3.749, 23.755], [7.19, 6.79, 16.348], [3.464, 10.366, 22.294], [6.969, 1.126, 18.354], [3.471, 6.555, 23.813], [6.994, 2.498, 19.854], [8.718, 0.976, 22.005], [10.431, 2.468, 19.909], [1.657, 4.536, 17.916], [2.269, 7.33, 18.55], [3.466, 1.31, 23.816], [10.844, 1.682, 16.54], [1.714, 0.978, 22.006], [5.214, 3.706, 21.801], [6.966, 10.367, 22.293], [4.84, 2.058, 18.479], [6.968, 6.556, 23.812], [1.5, 10.071, 18.039], [8.722, 3.7, 21.803], [8.719, 6.229, 22.001], [1.824, 3.17, 16.49], [3.46, 7.396, 16.94], [5.215, 2.456, 23.385], [5.219, 7.702, 23.391], [10.467, 6.554, 23.817], [10.468, 5.116, 22.289], [3.411, 3.981, 15.574], [1.718, 7.701, 23.396], [5.02, 7.289, 18.42], [6.969, 8.998, 23.765], [6.611, 6.208, 13.761], [5.217, 8.954, 21.809], [6.964, 1.309, 23.814], [10.519, 1.1, 18.44], [2.053, 5.34, 13.961], [0.498, 4.217, 15.44], [2.064, 2.005, 18.635], [8.714, 3.216, 15.898], [10.7, 6.252, 17.326], [5.46, 4.588, 17.933], [1.99, 7.177, 15.595], [3.717, 8.28, 13.791], [5.51, 10.102, 18.091], [7.951, 9.369, 15.618], [6.657, 1.695, 16.461], [10.461, 4.939, 20.167], [10.164, 9.033, 12.833], [9.271, 9.594, 11.155], [5.063, 3.122, 16.392], [1.465, 10.291, 15.449], [4.745, 6.633, 15.493]]}, "run_times": ["melt and quench of 2 cells with the learned potential PET-MAD, 64 runs (161 atoms): 1,983 to 5,101 s each on 4 vCPUs (AMD EPYC, Intel Xeon).", "r²SCAN relaxation, 127 runs (161 atoms): 94 to 748 s each on 16 vCPUs (AMD EPYC, Intel Xeon).", "HSE06 single point, 4 runs (161 atoms): 388 to 964 s each on 16 vCPUs (AMD EPYC, Intel Xeon)."]}